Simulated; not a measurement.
{"formula": "Rb3TeF8", "space_group": "I-42m", "property": "Bader charges", "method": {"name": "r²SCAN, with Bader's analysis of the density", "program": "our DFT code", "known_error": "In our tests on over 100 crystals, our DFT code's and VASP's mean charges of an element differed by 0.01 e in the median, and by about 0.3 e at most, in perchlorates, where our DFT code's match a calculation with all the electrons."}, "notes": ["A Bader charge is not an oxidation state: in a salt it's usually smaller, and in an alloy it also counts how the atoms share the space.", "Our own script averages the atoms' charges, and gives any maximum of the density on a bond between two like atoms of a non-metal or metalloid to those atoms.", "The values leave out spin–orbit coupling.", "The remaining notes are on the crystal's structure and ground state.", "r²SCAN can choose the wrong magnetic order, or give one to a crystal that really has none."], "caution": "The crystal's structure or ground state is in some doubt; see the notes after the results.", "values": {"mean_charges_e": {"Rb": 0.92, "Te": 3.15, "F": -0.74}, "mean_basin_volumes_Å3": {"Rb": 27.1, "Te": 9.8, "F": 15.1}}, "structure": {"cell": {"a": 6.798, "c": 9.249}, "sites": [["Rb", "2a", 0, 0, 0], ["Rb", "4d", 0, 0.5, 0.25], ["Te", "2b", 0, 0, 0.5], ["F", "8i", 0.1272, 0.1272, 0.3163], ["F", "8i", 0.2064, 0.2064, 0.5644]], "relaxed_in": "r²SCAN", "starting_structure": "a calculated one from the Alexandria database"}, "ground_state": {"method": "r²SCAN", "program": "our DFT code", "energy_above_hull_meV_per_atom": 45, "magnetic_order": "antiferromagnetic"}, "notes_on_the_results": {"notes": ["The remaining notes are on the crystal's structure and ground state.", "In r²SCAN, a gap as narrow as this crystal's is often half the real one, or less.", "By the formula's charges, its Te has a partly filled s shell, so in the real crystal those ions may split into two valences, and have no moments. In our tests the lowest forms of BaBiO₃, SrBiO₃ and BiO₂ had two Bi sites and no moments."]}, "run_times": {"this_property": ["Our DFT code, r²SCAN single point with Bader charges (24 atoms, 216 k-points, spin-polarised): 20 s on 16 vCPUs (AMD EPYC)."]}}